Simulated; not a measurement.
{"formula": "C10H8CoN6O4S2", "space_group": "P-1", "property": "lattice thermal conductivity", "of": {"temperature_K": 300}, "method": {"name": "the phonons' Boltzmann equation with three-phonon, four-phonon and isotope scattering but none by spins, and wave-like tunnelling between branches, on forces from r²SCAN+rVV10", "program": "The DFT code, phono3py 4.13 and FourPhonon 1.3, with our own scripts for the force constants", "known_error": "In our tests near 300 K, some in PBEsol, crystals that were too anharmonic for this method or had imaginary modes came out at 0.3 to 4 times the measured value."}, "notes": ["The forces are those of the antiferromagnetic state that was calculated, at 0 K. Heat that the spins carry is left out, and so is their scattering of phonons. That scattering would lower the lattice's part, above all where the spins are disordered. In our test at 300 K, MnF₂, MnO and MnTe, and NiO and Fe₂O₃ with a U, came out at 0.7 to 1.4 times their measured conductivities, but Cr₂O₃ at 3.4 times.", "An element's sites are numbered in the order in which the structure lists them.", "Wavevectors q are in the reciprocal axes of the conventional cell.", "The remaining notes are on the crystal's structure and ground state.", "Without a U, the gap in r²SCAN+rVV10 of a compound with moments on an open d shell can be several times too narrow.", "r²SCAN+rVV10 can choose the wrong magnetic order, or give one to a crystal that really has none."], "caution": "Some of these results are doubtful; see the notes after them.", "values": {"conductivity_W_per_m_K": null}, "structure": {"cell": {"a": 6.831, "b": 6.985, "c": 7.998, "alpha": 83.85, "beta": 65.76, "gamma": 75.52}, "sites": [["Co", "1a", 0, 0, 0], ["C", "2i", 0.1689, 0.2953, 0.6756], ["C", "2i", 0.1898, 0.9072, 0.5187], ["C", "2i", 0.1962, 1.0053, 0.3597], ["C", "2i", 0.3402, 0.5448, 0.9332], ["C", "2i", 0.4261, 0.3526, 0.9655], ["O", "2i", 0.0121, 0.181, 0.1867], ["O", "2i", 0.3375, 0.8769, 0.9367], ["N", "2i", 0.0064, 0.0957, 0.3411], ["N", "2i", 0.0874, 0.2102, 0.8132], ["N", "2i", 0.4145, 0.6924, 0.9681], ["H", "2i", 0.2159, 0.5877, 0.8771], ["H", "2i", 0.3361, 0.8318, 0.5414], ["H", "2i", 0.3479, 0.0172, 0.2449], ["H", "2i", 0.3681, 0.2308, 0.9436], ["S", "2i", 0.2848, 0.4081, 0.4873]], "relaxed_in": "r²SCAN+rVV10", "starting_structure": "a measured one from the Crystallography Open Database"}, "ground_state": {"method": "r²SCAN+rVV10", "program": "dft", "energy_above_hull_meV_per_atom": 480, "magnetic_order": "antiferromagnetic"}, "notes_on_the_results": {"notes": ["The conductivity isn't settled, since the calculation gives its phonons a mean width of 8.7% of their frequencies, which is too wide for the method, whose limit is 8%. That width may be the method's error, since the crystal has stiff bonds, with phonons up to 3227 cm⁻¹, and where such bonds swing, as in a molecular ion, this method can overstate four-phonon scattering. Without four-phonon scattering, whose calculated rates are unsure once they are so high, the mean width would be 2.5%. The fitted force constants give no imaginary phonon.", "Much of the heat would pass by tunnelling between modes, which this method overestimates in a crystal of weakly bound layers, chains or molecules. The solution itself came to 1.01 W/(m K), as a mean over directions. That and the figures below may be far off, and count as no values. In our tests, crystals that were too anharmonic mostly came out at 0.4 to 0.9 times their measured conductivities, but CuI at 4 times. The force constants were fitted to the forces in 70 randomly displaced supercells, with Born charges found by perturbation theory with PBEsol+U, on the crystal as relaxed in that, with a U of 3.32 eV on Co.", "By direction, the solution came to 1.04 W/(m K) along a, 0.85 along b and 1.08 along c, and its principal values are 0.74, 0.99 and 1.29. The lowest lies 26° from b. The lowest isn't settled, since much of it is tunnelling between modes, which this method overestimates across weakly bound layers or chains.", "The heat capacity is 1.77 MJ/(m³ K). In displacements as large as classical thermal motion's, the cubic forces are 13% of the harmonic ones. The strongest bonds set that figure, which says little of a loosely held atom. Over all the modes, most of which carry little heat, the phonons' widths are on average 8.7% of their frequencies, and would be 2.5% without four-phonon scattering. Four-phonon collisions make 38% of the scattering of those that carry the heat.", "Half of the heat is carried by phonons below 43 cm⁻¹, and nine tenths below 176, in a spectrum that reaches 3227 and whose widest gap runs from 2110 to 3150. Half is carried by free paths of over 4.2 nm, in modes that hold 1.1% of the heat capacity. Half is carried by phonons that are faster than 2.0 km/s, and half by those that live longer than 2.0 ps. These medians follow whichever modes still carry the heat, so more scattering can raise them.", "By frequency, in steps of 25 cm⁻¹ from zero, the shares of the heat are 18, 39, 13, 7, 4, 3, 5, 2, 2 and 2%, with 4% above 250. By branch, counted from the lowest at each wavevector, the first 6 carry 21, 19, 26, 3, 3 and 2%, and the other 87 together 25%.", "These are the 8 modes with the largest shares of the heat on this mesh of 175 wavevectors, each with its number of equivalent wavevectors, its frequency, speed and lifetime, and their joint share: branch 3 at q = (1/7, 0, 0), ×2, 32 cm⁻¹, 4.3 km/s, 6.7 ps, 5.8%; branch 3 at q = (1/7, 0, 1/5), ×2, 43 cm⁻¹, 4.1 km/s, 5.5 ps, 5.0%; branch 3 at q = (0, 0, 1/5), ×2, 42 cm⁻¹, 4.2 km/s, 3.5 ps, 3.3%; branch 1 at q = (1/7, 0, 0), ×2, 15 cm⁻¹, 2.1 km/s, 12 ps, 2.4%; branch 3 at q = (0, 1/5, 0), ×2, 40 cm⁻¹, 4.2 km/s, 2.1 ps, 2.3%; branch 1 at q = (1/7, 1/5, 0), ×2, 19 cm⁻¹, 2.1 km/s, 8.7 ps, 2.2%; branch 1 at q = (0, 0, 1/5), ×2, 15 cm⁻¹, 1.8 km/s, 10 ps, 1.9%; branch 1 at q = (0, 1/5, 0), ×2, 16 cm⁻¹, 1.8 km/s, 8.5 ps, 1.8%. The modes nearest Γ also stand for the longer waves that the mesh misses, so their shares, and those of the lowest frequencies, depend on the mesh. The four-phonon rates are sampled at random, so the lifetime and share of a mode that is scattered mostly that way can be far off.", "It would be 48% higher without four-phonon scattering, the same with one isotope of each element, and the same by relaxation times, which treat every collision as resisting the flow. Tunnelling between modes gives 55% of it, or 0.55 W/(m K), which is left out of the shares of the heat above. Our own correction for the longest sound waves, which phono3py's mesh samples poorly, gives 8% of the conductivity. In grains of 100 nm, whose walls scatter every phonon, it is 0.97 W/(m K), or 96% as much. That includes 0.55 W/(m K) of tunnelling, which was calculated again with the walls' scattering added to the modes' widths. Of the heat in those grains, tunnelling aside, half is carried below 46 cm⁻¹ and nine tenths below 180, and the lowest three branches carry 64%. Tunnelling isn't calculated again for the mean values without four-phonon scattering and with one isotope of each element, but is held at 0.55 W/(m K).", "By the fitted force constants, the lowest optical mode at Γ is 57 cm⁻¹, moving the atoms mostly along a, with 74% of its kinetic energy on S; and the lowest mode of the waves that double the cell, at q = (0, 0, 1/2), is 29 cm⁻¹, with 25% of its kinetic energy on C, 24% on Co, 24% on O (12% on O1 and 12% on O2) and 23% on N (10% on N2). Under 40 cm⁻¹ the fit can be off by tens of cm⁻¹, and can hide a weak instability. A mode can be low because its atoms are heavy, so these shares needn't show which atom is held most loosely.", "At 300 K its phonons are strongly damped. Heat then also shifts their frequencies, which is left out, and can change the value by a third or more. The widths and the four-phonon share may be too high, and the conductivity too low, since the crystal has stiff bonds, with phonons up to 3227 cm⁻¹, and where such bonds swing, as in a molecular ion, this method can overstate four-phonon scattering. Hydrogen's zero-point motion is large, and its effect on the force constants is left out. In our test, r²SCAN gave LiH 1.5 times its measured conductivity, and NaH 3 times a pressed pellet's.", "A separate calculation of its harmonic spectrum, by frozen waves, found no imaginary mode at its own wavevectors."]}, "run_times": {"this_property": ["Drawing of randomly displaced supercells: 10 s on 4 vCPUs (AMD EPYC).", "r²SCAN+rVV10 single point, 74 runs (spin-polarised): from 51 s (186 atoms, 4 k-points) to 7.3 min (310 atoms, 2×2×2 k-mesh) on 16 vCPUs (AMD EPYC), summing to 3.0 h.", "PBEsol+U single point, 2 runs (62 atoms, 18 k-points, spin-polarised): 13 to 23 s each on 16 vCPUs (AMD EPYC).", "PBEsol+U search for the lowest filling of the orbitals (62 atoms, 6 k-points, spin-polarised, light settings): 48 s on 16 vCPUs (AMD EPYC).", "PBEsol+U relaxation, 3 runs (62 atoms, spin-polarised): from 22 s (18 k-points, 2 steps) to 79 s (18 k-points, 14 steps) on 16 vCPUs (AMD EPYC), summing to 2.9 min.", "PBEsol+U single point with band energies, 3 runs (62 atoms, 72 k-points, spin-polarised): from 56 s (bands at 15 k-points) to 95 s (bands at 87 k-points) on 16 vCPUs (AMD EPYC), summing to 4.0 min.", "PBEsol+U DFPT permittivity and Born charges with their ground state (62 atoms, 36 k-points, further k-points of its own for the field's response, spin-polarised): 17 min on 16 vCPUs (AMD EPYC).", "phono3py and FourPhonon, phonon Boltzmann transport with three-phonon scattering and randomly sampled four-phonon processes, after a fit of force constants to given forces (31 atoms, 175 three-phonon q-points): 21 min on 32 vCPUs (AMD EPYC).", "Together these used 66 vCPU-hours."]}}